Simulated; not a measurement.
{"formula": "Zr3AlC2", "space_group": "P6_3/mmc", "property": "orbital make-up of the electronic states", "method": {"name": "r²SCAN, with Löwdin's projections of the states", "program": "our DFT code", "known_error": "In our tests on 61 crystals, our DFT code and VASP agreed within 0.05 eV on a centre and 1 point on a share nine times in ten, but another choice of orbitals often changes a share by 10 to 60% of itself, and typically moves a centre by 0.1 eV, or by 0.3 for an early metal's d and 0.7 for a metal's p."}, "notes": ["Our DFT code projects the states on free atoms' orbitals, made orthogonal by Löwdin's method, and our own script averages over energy, so counts and shares are approximate.", "A shell's centre is the mean energy of the middle 80% of its filled states, over all its element's atoms, and its marks are the means around their 10% and 90% points. Its count includes its share of the bonds, so a formally empty shell has one too.", "Energies are from the Fermi level, and states are counted down to −17 eV. A shell may have gaps between its marks, so its centre is a mean and needn't be a level. Weight in a distant band can pull a mark far out, and the centre too.", "Densities of states are of both spins, and are converged to about 5%, except beside narrow peaks and in dips. Those at the Fermi level are averaged over about 0.1 eV, so beside a steep edge they take in its tail.", "The rest of the states lies in shells that aren't named, such as most elements' outer s, or in no orbital, as between the atoms. Most metals' empty p shells aren't projected on, so their neighbours' counts and shares take in part of that weight."], "structure": {"cell": {"a": 3.335, "c": 19.937}, "sites": [["Zr", "2a", 0, 0, 0], ["Zr", "4f", "1/3", "2/3", 0.1304], ["Al", "2b", 0, 0, 0.25], ["C", "4f", "1/3", "2/3", 0.5709]], "relaxed_in": "r²SCAN", "starting_structure": "a calculated one from the Open Quantum Materials Database"}, "values": {"filled_shells": {"Zr 4d": {"electrons_per_atom": 2.8, "centre_eV": null, "lower_mark_eV": null, "upper_mark_eV": -0.6}, "Al 3p": {"electrons_per_atom": 2.2, "centre_eV": -1.84, "lower_mark_eV": -5.3, "upper_mark_eV": -0.6}, "C 2p": {"electrons_per_atom": 3.3, "centre_eV": -2.92, "lower_mark_eV": -4.3, "upper_mark_eV": -1.8}}, "states_at_the_fermi_level_per_eV_per_atom": 0.26, "mean_states_per_eV_per_atom_in_ranges_from_the_fermi_level": {"−1.5 to 0 eV": 0.49, "−0.3 to 0 eV": 0.27, "0 to 0.3 eV": 0.22, "0 to 1.5 eV": 0.28}, "shares_at_the_fermi_level_percent": {"Zr 4d": 75, "Al 3p": 13, "C 2p": 6, "the rest": 6}, "states_at_the_fermi_level_per_eV_per_atom_of_its_element": {"Zr 4d": 0.4, "Al 3p": 0.2, "C 2p": 0.045}}, "ground_state": {"method": "r²SCAN", "program": "our DFT code", "energy_above_hull_meV_per_atom": 18, "magnetic_order": "none"}, "notes_on_the_results": {"notes": ["Part of Zr 4d lies far down, among the s bands, which pull its lower mark down to −7.6 eV, and can pull its centre too, which comes out at −2.62 eV, so neither is given as a value.", "Within 1.5 eV of the Fermi level the density of states, per eV and atom and averaged over about 0.1 eV, is highest (0.95) at −0.95 eV. It stays above half of that from −1.23 to −0.58 eV. Within 1.5 eV of the Fermi level it is lowest (0.22) at +0.20 eV."]}, "run_times": {"this_property": ["Our DFT code, r²SCAN single point with density of states (12 atoms, 432 k-points, 2,116-point k-mesh for the density of states): 14 s on 16 vCPUs (AMD EPYC)."]}}